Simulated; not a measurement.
{"formula": "CuMn4AlSe8", "space_group": "F-43m", "property": "plasma frequency and Fermi velocity", "method": {"name": "r²SCAN", "program": "The DFT code and BoltzTraP2 26.3.1", "known_error": "In our tests on 28 metals, its plasma frequencies missed the measured ones by 13% in the median and were mostly too high, most of all in the magnets Fe and FeSn, at 1.7 and 2.6 times the measured."}, "notes": ["BoltzTraP2 interpolated the bands from 35 irreducible k-points. The sums over the Fermi surface are at 300 K, without spin–orbit coupling. The plasma frequency is Drude's, unscreened. All electrons are taken to have one mean free path λ, which isn't calculated. Correlations that make electrons heavier are left out.", "These are the figures of the magnetic order that is given, and can change much with that order.", "The remaining notes are on the crystal's structure and ground state.", "Without a U, r²SCAN can turn an insulating sulfide or selenide with moments into a metal, as r²SCAN did GaV₄S₈ in our tests, though most such metals had no gap in HSE06 either.", "r²SCAN can give a metal moments that are too large, or that the real one lacks, and can choose the wrong order."], "caution": "The crystal's structure or ground state is in some doubt; see the notes after the results.", "values": {"plasma_frequency_eV": 2.37, "rms_fermi_velocity_1e5_m_per_s": 3.4, "resistivity_times_mean_free_path_1e-16_ohm_m2": 32.8, "spin_polarisation_of_current_percent": 100}, "structure": {"cell": {"a": 10.606}, "sites": [["Cu", "4a", 0, 0, 0], ["Mn", "16e", 0.6289, 0.6289, 0.6289], ["Al", "4c", 0.25, 0.25, 0.25], ["Se", "16e", 0.3814, 0.3814, 0.3814], ["Se", "16e", 0.8701, 0.8701, 0.8701]], "relaxed_in": "r²SCAN", "starting_structure": "a calculated one, made by putting other elements into a structure from the Materials Project or the Crystallography Open Database and relaxing it with the learned potential PET-OMat"}, "ground_state": {"method": "r²SCAN", "program": "dft", "energy_above_hull_meV_per_atom": 24, "magnetic_order": "ferromagnetic"}, "notes_on_the_results": {"notes": ["The mean plasma frequency is 2.37 eV for the majority spin and 0.00 eV for the minority spin, which add in squares. In these sums the two spins have 0.40 and 0.00 states per eV and atom. With one relaxation time, the current's spin polarisation is 100%, in favour of the majority spin.", "The remaining notes are on the crystal's structure and ground state.", "The Mn ions lie on a symmetry axis and, by a rough count from the net moment, may have their d level partly filled, and no run started from a Jahn–Teller distortion that alternates from ion to ion. So r²SCAN could have missed a gap that needs such a distortion, or an order of the orbitals or charges."]}, "run_times": {"this_property": ["r²SCAN single point with band energies, 3 runs (14 atoms, 7×7×7 k-mesh, spin-polarised): from 24 s (bands at 20 k-points) to 2.1 min (bands at 320 k-points) on 16 vCPUs (AMD EPYC), summing to 3.1 min.", "BoltzTraP2, band interpolation and Boltzmann transport, 2 runs (14 atoms, 11 bands): 4 s (20 irreducible k-points) and 4 s (35 irreducible k-points) on 4 vCPUs (Intel Xeon).", "Together these used 51 vCPU-minutes."]}}